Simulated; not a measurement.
{"formula": "Rb3SrNi2F9", "space_group": "P-3m1", "property": "effective masses", "method": {"name": "r²SCAN+U without spin–orbit coupling or phonons, as the bare bands' conductivity masses, averaged over each edge's carriers at 300 K", "program": "The DFT code and BoltzTraP2 26.3.1"}, "notes": ["A carrier's mass is the harmonic mean over directions.", "The distance to the next band is the least at one k-point, among the states within 0.1 eV of the edge.", "The moments are held in their order, which a real crystal may have lost at 300 K. Another order, even of nearly the same energy, can halve or double a heavy mass.", "Values are capped at 50 mₑ. A heavier mass is only rough, and the interpolation's noise can make it far too light.", "These masses can depend strongly on the U, and with the same U two codes differed by a quarter in one of our tests. Real carriers in such a crystal may hop as small polarons, which are left out.", "The remaining notes are on the crystal's structure and ground state.", "In our tests on five chlorides and bromides, the gap in r²SCAN with a U was up to 1.5 eV too narrow. We have tested no fluoride, whose gap may be several eV too narrow.", "r²SCAN+U can choose the wrong magnetic order, or give one to a crystal that really has none."], "caution": "Some of these results are doubtful; see the notes after them.", "structure": {"cell": {"a": 6.002, "c": 7.511}, "sites": [["Rb", "1a", 0, 0, 0], ["Rb", "2d", "1/3", "2/3", 0.3125], ["Sr", "1b", 0, 0, 0.5], ["Ni", "2d", "1/3", "2/3", 0.8484], ["F", "3e", 0.5, 0, 0], ["F", "6i", 0.1789, 0.8211, 0.6917]], "relaxed_in": "r²SCAN+U (U = 2.4 eV on Ni)", "starting_structure": "a calculated one from the Alexandria database"}, "values": {"electron_mass_mₑ": 22, "electron_masses_by_direction_mₑ": {"in the ab plane": 17, "along c": "over 50"}, "electron_density_of_states_mass_mₑ": 17, "effective_density_of_conduction_states_at_300_K_per_cm3": 1.8e+21, "conduction_bottom_at": "K", "distance_to_the_next_conduction_band_of_its_spin_eV": 0.05, "hole_mass_mₑ": "over 50", "hole_masses_by_direction_mₑ": {"in the ab plane": "over 50", "along c": "over 50"}, "hole_density_of_states_mass_mₑ": "over 50", "valence_top_at": "L", "distance_to_the_next_valence_band_of_its_spin_eV": 0.0}, "ground_state": {"method": "r²SCAN+U", "program": "dft", "energy_above_hull_meV_per_atom": 32, "magnetic_order": "antiferromagnetic"}, "notes_on_the_results": {"notes": ["Electrons, whose edge lies at K: 16.6 mₑ in the ab plane and 64 along c, with a harmonic mean of 22.0. Their density-of-states mass, with all bands and valleys, is 17.2 mₑ. At the edge's own wavevector, the next band of its spin lies 0.16 eV higher. Among the states within 0.1 eV of the edge, that vertical distance falls to about 0.05 eV.", "Holes, whose edge lies at L: 95 mₑ in the ab plane and 420 along c, with a harmonic mean of 130. Their density-of-states mass, with all bands and valleys, is 52 mₑ. At the edge's own wavevector, the next band of its spin lies 0.01 eV lower. Among the states within 0.1 eV of the edge, that vertical distance falls to zero.", "The interpolation failed our checks on a uniform k-mesh of 288 points, so these masses are from one of 800, with any finer points near the band edges."], "on_the_method": {"known_error": "We have no test on magnets or on bands as narrow as its electrons' and holes', whose masses depend strongly on the functional and the U, and whose real carriers often hop as small polarons."}}, "run_times": {"this_property": ["r²SCAN+U single point with band energies, 8 runs (15 atoms, 144 k-points, spin-polarised): from 10 s (bands at 38 k-points) to 1.7 min (bands at 320 k-points) on 16 vCPUs, summing to 6.8 min.", "BoltzTraP2, band interpolation and Boltzmann transport, 2 runs (15 atoms, 14 bands): 8 s (58 irreducible k-points) and 8 s (149 irreducible k-points) on 4 vCPUs (AMD EPYC).", "Together these used 1.8 vCPU-hours."]}}